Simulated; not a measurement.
{"material": "amorphous Ge₃₅Te₄₄Se₂₁", "nominal_atomic_percent": {"Ge": 35.0, "Se": 21.0, "Te": 44.0}, "how_its_cells_were_made": "A learned potential (a NEP) cooled 6 melts of about 100 atoms (starting temperature 1200 K) at 0.7 K/ps, under 0.3 GPa, and another, PET-MAD, annealed them. VASP, in r²SCAN+rVV10 without spin, then relaxed each glass's atoms and volume at 0 K. The melts were cooled under a load, which was chosen to bring six trial glasses near their measured densities. So fast a quench leaves more disorder than a real glass has, and the composition may really crystallise or unmix.", "cell": "Number 1 of 6. One cell's values scatter about the glass's.", "atoms_in_the_cell": {"Ge": 35, "Se": 21, "Te": 44}, "structure": {"method": "A learned potential's quench, last relaxed in r²SCAN+rVV10 by our DFT code.", "cubic_cell_side_angstrom": 14.788, "positions_angstrom": {"Ge": [[6.27, 7.03, 8.17], [3.93, 14.57, 5.33], [1.93, 6.18, 3.23], [13.5, 3.83, 1.1], [8.16, 11.35, 14.63], [7.02, 8.33, 5.02], [5.24, 7.89, 11.43], [4.86, 10.96, 9.9], [14.26, 7.17, 9.09], [4.34, 4.61, 10.0], [13.82, 13.92, 2.52], [11.23, 12.79, 8.46], [10.72, 5.87, 2.52], [9.36, 1.65, 9.89], [12.81, 14.56, 5.88], [1.99, 13.33, 11.89], [0.46, 1.23, 13.85], [8.23, 13.71, 13.75], [12.88, 7.93, 12.75], [6.39, 1.98, 3.87], [14.0, 10.63, 10.04], [3.97, 5.25, 14.03], [4.82, 11.34, 13.31], [11.51, 3.15, 13.14], [6.74, 3.45, 7.64], [11.4, 4.89, 9.27], [5.83, 14.71, 6.9], [1.65, 7.43, 6.49], [10.61, 9.39, 0.84], [1.5, 14.14, 5.4], [13.37, 12.11, 5.63], [13.82, 4.58, 5.22], [5.94, 11.36, 5.49], [6.81, 5.31, 2.54], [12.78, 11.55, 13.14]], "Se": [[6.54, 7.63, 2.79], [10.36, 8.22, 2.91], [3.54, 6.89, 10.07], [1.31, 14.34, 3.0], [12.16, 6.78, 7.98], [0.37, 9.31, 8.4], [10.88, 0.01, 7.25], [1.0, 5.65, 8.14], [7.59, 0.61, 5.43], [6.4, 11.95, 11.67], [9.93, 11.62, 1.48], [7.06, 4.17, 4.62], [9.8, 3.47, 8.21], [11.56, 2.49, 0.79], [3.65, 9.67, 11.95], [12.8, 6.12, 1.3], [6.74, 4.93, 9.68], [4.01, 1.89, 4.28], [0.83, 0.58, 11.59], [6.45, 12.51, 7.54], [7.89, 10.49, 4.48]], "Te": [[11.98, 1.33, 10.87], [8.47, 6.9, 6.57], [13.47, 3.36, 9.68], [2.99, 12.99, 9.6], [8.95, 14.75, 1.26], [4.8, 12.79, 3.67], [3.41, 13.39, 14.07], [6.58, 1.48, 1.27], [13.6, 14.11, 14.7], [1.66, 6.47, 14.77], [8.44, 2.75, 12.28], [9.14, 12.42, 9.97], [11.2, 4.52, 4.64], [4.81, 9.14, 6.31], [0.1, 1.05, 6.77], [2.64, 1.79, 0.25], [13.17, 11.47, 3.12], [0.36, 3.43, 3.04], [13.38, 13.19, 9.85], [11.76, 9.66, 11.12], [4.54, 4.3, 1.66], [3.85, 3.66, 7.47], [5.77, 1.31, 9.06], [9.07, 9.12, 13.52], [6.62, 0.67, 12.66], [3.55, 3.26, 12.29], [12.1, 0.75, 3.61], [8.86, 4.6, 1.1], [10.38, 13.52, 12.23], [14.48, 7.13, 4.56], [1.06, 11.73, 6.25], [2.98, 8.93, 3.35], [0.21, 7.0, 11.61], [2.29, 9.05, 0.7], [3.68, 5.82, 5.54], [11.14, 6.09, 13.47], [6.07, 6.7, 13.56], [11.57, 10.74, 6.89], [13.23, 9.4, 0.16], [5.86, 10.64, 0.8], [14.33, 3.66, 13.36], [9.85, 6.06, 11.02], [0.59, 11.04, 12.33], [7.26, 8.72, 10.04]]}}, "density": {"method": "The volume that VASP's r²SCAN+rVV10 gave after the learned potential's quench.", "known_error": "It was about 4% under the measured density in 32 chalcogenide glasses and films.", "g_per_cm3": 5.04}, "thermal_conductivity": {"method": "Calculated by the harmonic theory of Allen and Feldman, in r²SCAN+rVV10 without spin, by our plane-wave PAW DFT code. That relaxed the cell's atoms again at its volume, to 0.003 eV/Å, and found its force constants by perturbation theory, at 300 eV and Γ. They were interpolated to 4×4×4 wavevectors, with the long-ranged forces of the Born charges. A mode's diffusivity sums its couplings to the others by the heat flux, and we gave that sum's delta function a Gaussian's standard deviation of 0.33 meV, which is four spacings of the lower half of the modes. The modes have Bose–Einstein statistics, and the structure is frozen at every temperature. Anharmonicity, the long free paths of sound waves, any electrons' heat and a film's interfaces are left out.", "known_error": "It usually reads low, and it failed its check on changes. For about 35 chalcogenide glasses and films at room temperature, it gave a median of about 0.75 of the measured value, and 0.6 to 1.15 for eight in ten. Most bulk selenides read about 0.7, as did Ge₂Sb₂Te₅, the best-measured film, while one laboratory's films and two Te-rich glasses mostly read high. It followed the changes among bulk Ge–Ga–Se glasses, but among like tellurides it did worse than assuming none. Other temperatures are unchecked, and many such glasses soften or crystallise below 600 K.", "at_300_k_w_per_m_k": 0.138, "along_x_y_and_z_at_300_k_w_per_m_k": [0.118, 0.163, 0.134], "by_temperature_w_per_m_k": {"100 K": 0.129, "150 K": 0.134, "200 K": 0.137, "250 K": 0.138, "300 K": 0.138, "400 K": 0.139, "500 K": 0.139, "600 K": 0.14}}, "dielectric_response": {"method": "Perturbation theory in r²SCAN+rVV10 by our DFT code, on one shifted k-point, with the ions' part from the harmonic modes at Γ. One soft mode can dominate that part in a cell.", "known_error": "These weren't checked against measurements, and defect levels in a quenched cell's gap can inflate them. In 99 chalcogenide cells the electronic constant was a median 6% above that of a method in VASP, and the static one 9%. In this cell, the program warned that the k-points may be too few for this response.", "electronic_dielectric_constant": 13.7, "static_dielectric_constant": 24.6, "mean_born_charges_e": {"Ge": 2.18, "Se": -1.75, "Te": -0.9}}, "run_times": ["r²SCAN+rVV10 relaxation, perturbation theory with a field and Allen–Feldman sums in our DFT code (100 atoms): 1,187 s on 16 vCPUs (AMD EPYC)."]}